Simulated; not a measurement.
{"formula": "TiCoRuAl", "space_group": "F-43m", "property": "Pockels effect", "method": {"name": "r²SCAN perturbation theory for χ⁽²⁾, the Raman tensors, the Born charges and the vibrations at Γ, in a clamped cell at 0 K and at low optical frequency", "program": "The DFT code, with our own scripts for combining those by Veithen, Gonze and Ghosez's formula", "known_error": "The error of these figures isn't known, since our tests against measurement counted no such run."}, "notes": ["A direction in square brackets is a lattice vector's.", "The remaining notes are on the crystal's structure and ground state.", "In an intermetallic compound, boride, carbide or silicide of a transition metal, the gap in r²SCAN can be too wide as well as too narrow."], "caution": "Some of these results are doubtful; see the notes after them.", "structure": {"cell": {"a": 5.917}, "sites": [["Ti", "4a", 0, 0, 0], ["Co", "4c", 0.25, 0.25, 0.25], ["Ru", "4d", 0.75, 0.75, 0.75], ["Al", "4b", 0.5, 0.5, 0.5]], "relaxed_in": "r²SCAN", "starting_structure": "a calculated one, made by putting other elements into a structure from the Materials Project or the Crystallography Open Database and relaxing it with the learned potential PET-OMat"}, "values": {"largest_r_pm_per_V": null, "largest_n3r_pm_per_V": null, "largest_n3r_over_the_permittivity_along_the_field_pm_per_V": null}, "ground_state": {"method": "r²SCAN", "program": "dft", "energy_above_hull_meV_per_atom": 0, "magnetic_order": "none"}, "notes_on_the_results": {"notes": ["This run failed a check, so its figures are only in these notes, as calculated, and aren't given as values. In r²SCAN the gap is only 0.15 eV, under our limit of 0.3 eV, below which a response of third order may be far off. In r²SCAN the least direct gap is only 0.16 eV, under our limit of 0.7 eV, below which a response of third order depends strongly on the gap, and may not be converged. In r²SCAN the least direct gap is only 0.16 eV, under our limit of 0.3 eV, below which the response to a field may not be converged.", "The electrons' response keeps r²SCAN's own gap, which is about 0.2 eV on its k-mesh, though a mesh can miss the band edges. The cell is clamped, as above its acoustic resonances, so the part that a piezoelectric strain adds is left out.", "r in pm/V, with its electrons' and its ions' parts in brackets, and x, y and z along a, b and c: r₄₁ = −3.40 (−3.01, −0.39), and symmetry gives the rest.", "The largest coefficient for any polarisation of the light and direction of the field is 3.92 pm/V, for light polarised along [111] and a field along [111]. The clamped permittivity along that field is 71.5.", "Of that coefficient, taken as positive, the electrons give +3.48 pm/V and the ions +0.45. The ions' largest parts come from the vibrations at 257 cm⁻¹ (+0.80 pm/V, with its kinetic energy 73% on Co and 19% on Ru) and 274 cm⁻¹ (−0.33 pm/V, with 63% on Ti and 35% on Ru).", "The electrons' refractive index n at low frequency is 7.201. A field E changes the refractive index n by −n³rE/2.", "The product n³r reaches 1465 pm/V, for about the same light and field as r.", "The ratio of n³r to the clamped permittivity along the field reaches 20.5 pm/V, for about the same light and field as r."]}, "run_times": {"this_property": ["r²SCAN DFPT Raman tensors and χ⁽²⁾ with their ground state (4 atoms, 6×6×6 k-mesh, 27×27×27 k-mesh for the density and further k-points of its own for the field's response): 3.8 min on 16 vCPUs (AMD EPYC).", "r²SCAN DFPT Γ-point phonons, permittivity and Born charges with their ground state (4 atoms, 9×9×9 k-mesh, 33×33×33 k-mesh for the density and further k-points of its own for the field's response): 86 s on 4 vCPUs (AMD EPYC).", "Together these used 66 vCPU-minutes."]}}